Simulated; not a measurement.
{"formula": "K2ZnGe2O6", "space_group": "C222_1", "property": "electric field gradients and quadrupole couplings", "method": {"name": "r²SCAN", "program": "dft", "known_error": "In our tests on 74 crystals, 83 quadrupole couplings of various elements lay typically 10% from the measured ones, and within 25% four times in five, though small ones can be far off."}, "notes": ["The gradients are for atoms at rest. Vzz is the tensor's principal value of largest size. A coupling is the size of eQVzz/h, for the isotope's tabulated quadrupole moment Q (Stone, IAEA, INDC(NDS)-0833, 2021). A site's number counts its element's sites in the structure's order.", "The remaining notes are on the crystal's structure and ground state.", "The gap in r²SCAN is typically 20 to 30% too narrow, by our tests."], "caution": "Some of these results are doubtful; see the notes after them.", "values": {"sites": {"K": {"Vzz_1e21_V_per_m2": 2.32, "asymmetry": 0.81, "isotope": "39K", "quadrupole_coupling_size_MHz": 3.39, "highest_NQR_line_MHz": 1.87}, "Zn": {"Vzz_1e21_V_per_m2": 2.6, "asymmetry": 0.14, "Vzz_axis": "at 89° to its shortest bond (to O)", "isotope": "67Zn", "quadrupole_coupling_size_MHz": 7.66, "highest_NQR_line_MHz": 2.29}, "Ge": {"Vzz_1e21_V_per_m2": -7.83, "asymmetry": 0.55, "isotope": "73Ge", "quadrupole_coupling_size_MHz": 37.1, "highest_NQR_line_MHz": 6.03}, "O1": {"Vzz_1e21_V_per_m2": 8.84, "asymmetry": 0.95, "isotope": "17O", "quadrupole_coupling_size_MHz": 5.47, "highest_NQR_line_MHz": 1.46}, "O2": {"Vzz_1e21_V_per_m2": 10.4, "asymmetry": 0.6, "isotope": "17O", "quadrupole_coupling_size_MHz": 6.44, "highest_NQR_line_MHz": 1.82}, "O3": {"Vzz_1e21_V_per_m2": 9.52, "asymmetry": 0.39, "isotope": "17O", "quadrupole_coupling_size_MHz": 5.89, "highest_NQR_line_MHz": 1.72}, "O4": {"Vzz_1e21_V_per_m2": 9.55, "asymmetry": 0.33, "isotope": "17O", "quadrupole_coupling_size_MHz": 5.91, "highest_NQR_line_MHz": 1.74}}}, "structure": {"cell": {"a": 6.376, "b": 9.806, "c": 10.825}, "sites": [["K", "8c", 0.111, 0.1739, 0.0764], ["Zn", "4b", 0, 0.7989, 0.25], ["Ge", "8c", 0.1596, 0.4907, 0.8606], ["O", "4a", 0.5057, 0, 0], ["O", "4b", 0, 0.426, 0.25], ["O", "8c", 0.1199, 0.0918, 0.6178], ["O", "8c", 0.2121, 0.3232, 0.8224]], "relaxed_in": "r²SCAN", "starting_structure": "a calculated one from the Materials Project"}, "ground_state": {"method": "r²SCAN", "program": "dft", "energy_above_hull_meV_per_atom": 0, "magnetic_order": "none"}, "notes_on_the_results": {"notes": ["Among the atoms of Zn, Vzz lies along 2 different directions.", "Where the asymmetry is near 1, Vzz's sign and axis say little."]}, "run_times": {"this_property": ["r²SCAN single point with electric field gradients (22 atoms, 120 k-points): 27 s on 4 vCPUs (AMD EPYC)."]}}